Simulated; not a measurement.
{"formula": "GdBiV2O8", "space_group": "I-4m2", "property": "magnetic ordering temperature, exchange couplings and magnons", "method": {"name": "r²SCAN fit to collinear orders' energies, with a classical Monte Carlo", "program": "The DFT code and UppASD 6.0.2", "known_error": "Our tests had too few crystals with such spins to give its error."}, "notes": ["These values belong to the calculated collinear order, which may well not be the real one, and another order would have others.", "The couplings are from the energies of collinear orders, with the relaxed crystal held. 6 runs were made, in cells of up to 24 atoms. The k-meshes have 30 to 36 points.", "They are fitted to E = −Σ J e·e over pairs of unit vectors, so a positive J favours parallel spins. There are 3 couplings, out to 7.3 Å, which take in those of longer bonds. They have as many terms as there are energies, so nothing tests the fit.", "The model leaves out anisotropy, which can hold a collinear order against a small gain.", "The Curie–Weiss temperature is much rougher than an ordering temperature, and can have the wrong sign where couplings compete.", "A coupling's neighbours are the number of such pairs that an atom of its first site has, on average.", "With the same couplings, quantum spins S would have mean-field and Curie–Weiss temperatures (S + 1)/S times as large as these classical ones.", "The model leaves out the spins' dipolar energy, which matters where they order at a few kelvin.", "The values leave out spin–orbit coupling.", "The remaining notes are on the crystal's structure and ground state.", "r²SCAN can choose the wrong magnetic order, or give one to a crystal that really has none."], "caution": "Some of these results are doubtful; see the notes after them.", "structure": {"cell": {"a": 7.261, "c": 6.39}, "sites": [["Gd", "2a", 0, 0, 0], ["Bi", "2c", 0, 0.5, 0.25], ["V", "2b", 0, 0, 0.5], ["V", "2d", 0, 0.5, 0.75], ["O", "8i", 0.1798, 0, 0.6726], ["O", "8i", 0.3168, 0, 0.0811]], "relaxed_in": "r²SCAN", "starting_structure": "a calculated one, made by putting other elements into a structure from the Materials Project or the Crystallography Open Database and relaxing it with the learned potential PET-OMat"}, "values": {"curie_temperature_K": null, "mean_field_temperature_K": 0.42, "curie_weiss_temperature_K": 0.42, "model_keeps_the_order": false, "magnon_bandwidth_meV": null, "mean_spins_with_what_they_induce_μB": {"Gd": 7.0}, "chief_couplings": [{"pair": "Gd–Gd", "distance_Å": 6.05, "neighbours": 8, "J_meV": 0.01}, {"pair": "Gd–Gd", "distance_Å": 6.39, "neighbours": 2, "J_meV": -0.01}, {"pair": "Gd–Gd", "distance_Å": 7.26, "neighbours": 4, "J_meV": 0.01}]}, "ground_state": {"method": "r²SCAN", "program": "dft", "energy_above_hull_meV_per_atom": 2, "magnetic_order": "ferromagnetic", "kind_of_order_is_decided_in_this_method": false}, "notes_on_the_results": {"notes": ["All of one atom's couplings add up to: Gd +0.11 meV.", "Cooled in UppASD, the model ends in a spiral with a period of about 38 Å, under 0.01 meV per spin below this order. That gain is 0.9% of the cooled state's energy. In that state the Gd–Gd pairs at 6.05 Å that are parallel in this order have a mean cosine of +0.87, and the Gd–Gd pairs at 6.39 Å that are parallel in this order have a mean cosine of +0.50.", "In a classical Monte Carlo (UppASD) the cooled state orders at 0.28 K, against 0.42 K in mean field. Since that state isn't the collinear order that was calculated, only the mean-field figure, which is nearly the same for both, is given as a value.", "The remaining notes are on the crystal's structure and ground state.", "The magnetic order is undecided, since the lowest states are too close to rank with confidence.", "Without spin–orbit coupling, a wide gap in r²SCAN of an oxide of Bi is typically within about 10% of the measured edge of absorption."]}, "run_times": {"this_property": ["r²SCAN single point, 6 runs (24 atoms, spin-polarised): from 47 s (32 k-points) to 82 s (30 k-points) on 4 vCPUs (Intel Xeon), summing to 6.1 min.", "UppASD, classical Heisenberg Monte Carlo temperature scan with the model's ground state (1 spin and 7 couplings per cell, supercells of some thousands of spins): 17 s on 16 vCPUs (Intel Xeon).", "Together these used 29 vCPU-minutes."]}}